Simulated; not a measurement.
{"formula": "CoCl2", "space_group": "R-3m", "property": "relaxed structure and ground state", "method": {"name": "BEEF-vdW", "program": "VASP 6.6.1", "in_general": "The crystal is relaxed with density functional theory in VASP, a plane-wave PAW code, using BEEF-vdW, a nonlocal van der Waals functional that was trained on molecules, solids and surfaces, with spin. DFT starts from a learned potential's guess (PET-MAD or PET-OMat) where that lies near the starting structure, and from the starting structure too where the guess goes far. A few collinear magnetic orders are tried wherever a moment survives, and the relaxation keeps the starting symmetry unless such an order lowers it. All this is at 0 K, for perfectly ordered crystals, without zero-point energy, spin–orbit coupling or a Hubbard U. VASP gives the energies, forces and stresses, and our own optimiser moves the atoms and the cell, with the stress corrected for the finite cutoff."}, "caution": "Some of these results are doubtful; see the notes after them.", "structure": {"cell": {"a": 3.608, "c": 18.113}, "sites": [["Co", "3a", 0, 0, 0], ["Cl", "6c", 0, 0, 0.2598]], "relaxed_in": "BEEF-vdW", "starting_structure": "a measured one from the Crystallography Open Database", "before_relaxation": {"space_group": "R-3m", "cell": {"a": 3.543, "c": 17.431}, "sites": [["Co", "3a", 0, 0, 0], ["Cl", "6c", 0, 0, 0.25]]}}, "values": {"volume_Å3_per_atom": 22.68, "density_g_per_cm3": 3.17, "formation_energy_eV_per_atom": -0.743, "band_gap_eV": 0.7, "least_direct_gap_eV": 0.73, "magnetic_order": "ferromagnetic", "net_spin_moment_μB_per_formula_unit": 3.0, "largest_atomic_spin_moment_μB": 2.55}, "measured": ["Measured at an unlisted temperature: a = 3.543 Å and c = 17.431 Å (Zeitschrift für Kristallographie 88, 136, 1934; COD 1011293). Cells that old were often given in kX units, and so may be 0.2% too short. The relaxed volume is 7.8% larger. In the measured cell, the relaxed fractional coordinates put every atom within 0.18 Å of its measured place."], "notes_on_the_results": {"notes": ["Relaxed CoCl₂: space group R-3m, 3 atoms in the primitive cell, 22.68 Å³ per atom, 3.17 g/cm³", "Neighbours: Co has 6 Cl at 2.47 Å [CoCl₆ octahedron, angles 86 to 94°]. Cl has 3 Co at 2.47 Å. The shortest Co–Co distance is 3.61 Å.", "The strongest bonds, judged by their lengths, form layers, and the shortest contact between those is Cl–Cl at 3.96 Å.", "DFT ends in this structure both from the starting structure and from a learned potential's guess.", "Formation energy: −0.743 eV per atom, from ferromagnetic hcp Co (space group P6_3/mmc) and Cl₂ molecules.", "Magnetism: undecided, since the lowest states are too close to rank with confidence. One has opposed spins and no net moment, and the results here are for another, which is ferromagnetic, with a net moment of 3.00 μB per formula unit (μ₀M = 0.514 T). The moments within atomic spheres, whose radii are about 0.4 of each atom's shortest bond and so grow with it, are Co 2.55, Cl 0.17 μB.", "No state is clearly lower than this one, of those found from eight collinear starts. On the structure relaxed from parallel spins, rougher runs with fewer k-points give the states these energies in meV per Co, by the share of Co–Co pairs that are opposed: none at 3.61 Å, none at 6.25 Å and all at 6.39 Å, −2.6; parallel, 0; 1/3 at 3.61 Å, 2/3 at 6.25 Å and 1/6 at 6.39 Å, +1.7; 2/3 at 3.61 Å, 1/3 at 6.25 Å and 1/3 at 6.39 Å, +7.6. With each relaxed and with the full k-points, the best other state lies 1.1 meV per Co lower. That is within these runs' error, and here parallel spins are shown. The list leaves out further states, from +7.8 up.", "Band gap (BEEF-vdW): 0.70 eV, indirect, from the zone-boundary point k = (0, 0.5, 1) to a point near k = (0.33, 0.35, 0.11). Both edges belong to the minority spin. The least direct gap within one spin is 0.73 eV, at a point near k = (0.29, 0.36, 1). Here k is in the reciprocal axes of the conventional cell."]}, "run_times": {"this_calculation": ["VASP, BEEF-vdW single point, 15 runs: from 15 s (3 atoms, 108 k-points, light settings) to 5.2 min (12 atoms, 64 k-points, spin-polarised, light settings) on 16 vCPUs, summing to 22 min.", "The learned potential PET-OMat, finite-difference Hessian to precondition DFT's relaxation, 5 runs: from 7 s (3 atoms) to 7 s (6 atoms) on 4 vCPUs (AMD EPYC), summing to 35 s.", "VASP, BEEF-vdW relaxation, 5 runs (spin-polarised): from 1.8 min (3 atoms, 256 k-points, 3 steps) to 3.4 min (6 atoms, 128 k-points, 3 steps) on 16 vCPUs, summing to 12 min.", "VASP, BEEF-vdW single point with band energies (3 atoms, 256 k-points, bands at 216 k-points, spin-polarised): 66 s on 16 vCPUs (Intel Xeon).", "Together these used 9.4 vCPU-hours."]}}